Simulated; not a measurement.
{"material": "amorphous Ge₀.₉Sm₀.₁O₁.₉₅ on GaN", "family": "amorphous insulators on GaN and silicon carbide", "design": {"channel": "GaN", "host": "Ge", "guest": "Sm", "share": 0.1, "nitrogen": 0}, "what": "one cell of amorphous Ge₀.₉Sm₀.₁O₁.₉₅", "formula": "Sm4Ge34O74", "method": "Quenched from the melt with the learned potential PET-MAD, which also gave the vibrations, and relaxed with its cell in r²SCAN (our DFT code). The gap with vibrations is from one snapshot, so its difference from the gap at rest is noisy. A gap is at Γ. It passes over one filled level for every 20 anions, and up to as many empty ones that are spread over fewer than ten atoms. The optical permittivity is from r²SCAN in VASP.", "check_against_measurements": {"summary": "Barriers for holes were compared with 18 photoemission values from three groups, mostly of simple oxides on GaN. A change of insulator within one group's values was 0.63 eV off, against 1.03 eV for predicting no change, but among the metal oxides alone it was hardly better than predicting no change. Barriers for electrons failed the same check (1.6 eV off, no better than no change), and oxynitrides, the interface's own dipole and the other properties are unchecked.", "properties": {"barrier for holes": {"bar": "missed, with an error in a change of 0.63 eV, where 0.5 was allowed and predicting no change gives 1.03", "least_change_taken_as_resolved": "0.65 eV"}}, "failed": {"barrier for electrons": "an error in a change of 1.63 eV, against a bar of 0.50 and 1.60 for predicting no change"}}, "known_limit": "Against 12 measured cases on GaN and SiC, ten of this method's conduction edges were within about 0.8 eV, as often high as low. MgO's was about 3 eV too low, and that of an oxide of Al and Ti 1.5 eV too high. So a change in the barrier for electrons between insulators was no better than predicting none. Where our DFT code holds a lanthanide's 4f shell in the core, it uses pslibrary's PAW files with an added f projector. That projector was set by agreement with VASP, so a repeat in VASP isn't wholly independent.", "caveats": ["The learned potential treated Sm as Y. DFT has Sm with its 4f shell in the core, so the edges leave out any 4f levels.", "By our own rule, a cell is partly crystallised if its cations' strongest Bragg peak is over half a perfect crystal's. Glassy ones have 0.15 to 0.4 of it, and some lie between.", "The hybrid's gaps of these glasses can miss those of real films by about 2 eV either way. Silica's is 9.9 eV against a measured 8.9 (Afanas'ev and Stesmans, 2000), and MgO's barriers on GaN are 2.3 eV for holes and 0.1 for electrons, against a measured 1.2 and 2.8 (Supardan and colleagues, 2019)."], "quench_ps": 14.7, "partly_crystallised": false, "density_g_cm3": 3.795, "optical_permittivity_zz": 2.624, "gap_ev": {"r2scan": 3.453, "hse06": 4.622, "dielectric_dependent_pbe0": 6.75, "dielectric_dependent_pbe0_with_vibrations": 6.394}, "cations": {"Ge": {"anions_around": 4.206, "median_bond_angstrom": 1.761}, "Sm": {"anions_around": 6.5, "median_bond_angstrom": 2.371}}, "largest_force_left_ev_angstrom": 0.074, "structure_from_learned_potential": {"lattice_angstrom": [[12.223, 0.0, 0.0], [0.0, 12.223, 0.0], [0.0, 0.0, 12.223]], "sites_fractional": [["O", 0.6475, 0.4048, 0.3445], ["Ge", 0.3391, 0.0511, 0.092], ["Ge", 0.4532, 0.7539, 0.7258], ["Ge", 0.9182, 0.0134, 0.9787], ["Ge", 0.7571, 0.556, 0.885], ["O", 0.1492, 0.245, 0.1695], ["O", 0.8254, 0.8959, 0.9465], ["O", 0.6409, 0.4872, 0.9193], ["Ge", 0.5857, 0.3882, 0.8188], ["O", 0.2662, 0.5288, 0.8405], ["O", 0.7746, 0.75, 0.1479], ["O", 0.1532, 0.79, 0.1294], ["Ge", 0.4424, 0.8647, 0.2141], ["O", 0.5242, 0.875, 0.7391], ["O", 0.3881, 0.1452, 0.9855], ["O", 0.0644, 0.2858, 0.4945], ["O", 0.1262, 0.6309, 0.2716], ["O", 0.0272, 0.43, 0.086], ["O", 0.4413, 0.5306, 0.2536], ["Ge", 0.7945, 0.6384, 0.2298], ["Ge", 0.1138, 0.1471, 0.0734], ["Ge", 0.1909, 0.7597, 0.2761], ["Ge", 0.9593, 0.4691, 0.8012], ["Ge", 0.9687, 0.3498, 0.4064], ["O", 0.5268, 0.1215, 0.361], ["O", 0.4531, 0.4541, 0.8449], ["Sm", 0.719, 0.1862, 0.9294], ["O", 0.52, 0.7492, 0.1639], ["O", 0.8776, 0.5082, 0.9526], ["Ge", 0.1244, 0.385, 0.1789], ["O", 0.7381, 0.5266, 0.5198], ["Ge", 0.0229, 0.2129, 0.8453], ["O", 0.8363, 0.3153, 0.476], ["O", 0.9126, 0.1212, 0.8744], ["O", 0.5057, 0.2694, 0.7278], ["O", 0.1568, 0.7596, 0.8871], ["Sm", 0.7075, 0.8996, 0.1032], ["O", 0.7441, 0.0139, 0.2398], ["Sm", 0.8438, 0.1689, 0.191], ["O", 0.0765, 0.4301, 0.3064], ["Ge", 0.3881, 0.5748, 0.9011], ["O", 0.6062, 0.4556, 0.6871], ["Ge", 0.6166, 0.0836, 0.2541], ["Ge", 0.3049, 0.4211, 0.7491], ["O", 0.0564, 0.5706, 0.7965], ["O", 0.3432, 0.7438, 0.6376], ["O", 0.332, 0.7373, 0.2318], ["O", 0.4136, 0.2127, 0.5234], ["Ge", 0.3979, 0.1834, 0.3809], ["Ge", 0.8838, 0.4274, 0.0743], ["O", 0.1205, 0.7482, 0.6459], ["O", 0.9363, 0.2773, 0.2892], ["O", 0.7937, 0.0609, 0.0416], ["O", 0.7139, 0.1929, 0.3158], ["O", 0.214, 0.7235, 0.4312], ["Ge", 0.0774, 0.3202, 0.6314], ["O", 0.4122, 0.0748, 0.7829], ["O", 0.0648, 0.1994, 0.7102], ["O", 0.5351, 0.2624, 0.9285], ["O", 0.4076, 0.9059, 0.3477], ["O", 0.7499, 0.6963, 0.9025], ["O", 0.2832, 0.0983, 0.3748], ["O", 0.9662, 0.7213, 0.007], ["O", 0.9808, 0.3467, 0.8759], ["O", 0.9836, 0.0953, 0.0958], ["O", 0.6116, 0.1642, 0.119], ["O", 0.3716, 0.3165, 0.3326], ["Ge", 0.4221, 0.6418, 0.1668], ["Ge", 0.5416, 0.0138, 0.757], ["Ge", 0.508, 0.5357, 0.6159], ["O", 0.0396, 0.935, 0.9638], ["O", 0.9635, 0.493, 0.4502], ["O", 0.6765, 0.6301, 0.3122], ["O", 0.2004, 0.0387, 0.0957], ["O", 0.9429, 0.7699, 0.7815], ["O", 0.6315, 0.0495, 0.8594], ["Ge", 0.4197, 0.2059, 0.8396], ["Ge", 0.3799, 0.4043, 0.2213], ["Ge", 0.2793, 0.9563, 0.3945], ["Sm", 0.7734, 0.4016, 0.6308], ["O", 0.2535, 0.4421, 0.1645], ["O", 0.4255, 0.7059, 0.8588], ["O", 0.1285, 0.1865, 0.9371], ["O", 0.5567, 0.9575, 0.195], ["O", 0.9595, 0.3986, 0.6687], ["O", 0.2522, 0.925, 0.5317], ["O", 0.8215, 0.2999, 0.0606], ["O", 0.3806, 0.4747, 0.6373], ["O", 0.3752, 0.9152, 0.0945], ["O", 0.3871, 0.5841, 0.0421], ["Ge", 0.5324, 0.2025, 0.5992], ["Ge", 0.8749, 0.7681, 0.9071], ["Ge", 0.2304, 0.7831, 0.5585], ["Ge", 0.087, 0.8026, 0.0086], ["O", 0.7122, 0.3133, 0.8], ["O", 0.5467, 0.6612, 0.6727], ["O", 0.9136, 0.6573, 0.3078], ["O", 0.5174, 0.5457, 0.4741], ["O", 0.8264, 0.5247, 0.7609], ["O", 0.1799, 0.9019, 0.3064], ["Ge", 0.0762, 0.7123, 0.7763], ["Ge", 0.7077, 0.2952, 0.4106], ["O", 0.4028, 0.144, 0.1822], ["O", 0.8148, 0.5065, 0.1712], ["Ge", 0.6481, 0.5338, 0.4134], ["O", 0.5801, 0.0713, 0.6288], ["Ge", 0.4843, 0.2218, 0.0772], ["Ge", 0.02, 0.5675, 0.3405], ["O", 0.4611, 0.3561, 0.1135], ["O", 0.6433, 0.2759, 0.5413], ["O", 0.1847, 0.4015, 0.6698], ["O", 0.3075, 0.2908, 0.8168]]}, "structure_after_r2scan": {"lattice_angstrom": [[12.951, -0.074, -0.192], [-0.074, 11.932, 0.439], [-0.192, 0.439, 12.068]], "sites_fractional": [["O", 0.6481, 0.4077, 0.3375], ["Ge", 0.3313, 0.0513, 0.0913], ["Ge", 0.4591, 0.7637, 0.7391], ["Ge", 0.9236, 0.0143, 0.979], ["Ge", 0.7609, 0.5617, 0.8777], ["O", 0.1148, 0.2337, 0.2018], ["O", 0.835, 0.9095, 0.921], ["O", 0.6471, 0.494, 0.9073], ["Ge", 0.5831, 0.4033, 0.807], ["O", 0.2848, 0.5336, 0.8151], ["O", 0.7643, 0.7424, 0.1067], ["O", 0.1139, 0.7573, 0.1369], ["Ge", 0.4499, 0.8637, 0.2115], ["O", 0.5485, 0.8707, 0.7588], ["O", 0.3747, 0.1497, 0.9792], ["O", 0.0455, 0.2953, 0.5003], ["O", 0.1096, 0.6754, 0.363], ["O", 0.0208, 0.4244, 0.085], ["O", 0.4256, 0.5084, 0.2475], ["Ge", 0.7963, 0.6355, 0.2034], ["Ge", 0.1092, 0.1471, 0.0921], ["Ge", 0.1819, 0.7541, 0.2637], ["Ge", 0.9541, 0.478, 0.7987], ["Ge", 0.9457, 0.3539, 0.4129], ["O", 0.5411, 0.1063, 0.3594], ["O", 0.4592, 0.4421, 0.8519], ["Sm", 0.7125, 0.1965, 0.9477], ["O", 0.4886, 0.7337, 0.165], ["O", 0.8709, 0.51, 0.9546], ["Ge", 0.1153, 0.3818, 0.1864], ["O", 0.738, 0.5359, 0.5083], ["Ge", 0.0247, 0.2248, 0.856], ["O", 0.8257, 0.3101, 0.4777], ["O", 0.9251, 0.1248, 0.872], ["O", 0.5046, 0.2814, 0.7198], ["O", 0.148, 0.7594, 0.8967], ["Sm", 0.6962, 0.9069, 0.0717], ["O", 0.7367, 0.0052, 0.2352], ["Sm", 0.8588, 0.1496, 0.2098], ["O", 0.0904, 0.4631, 0.2956], ["Ge", 0.3956, 0.5606, 0.8986], ["O", 0.6014, 0.485, 0.6775], ["Ge", 0.6203, 0.0755, 0.2507], ["Ge", 0.3035, 0.4266, 0.7225], ["O", 0.056, 0.5697, 0.8101], ["O", 0.3322, 0.8073, 0.7242], ["O", 0.296, 0.6901, 0.2335], ["O", 0.436, 0.1723, 0.5282], ["Ge", 0.4142, 0.1515, 0.3834], ["Ge", 0.8845, 0.4221, 0.081], ["O", 0.1349, 0.7439, 0.6552], ["O", 0.9313, 0.2995, 0.2867], ["O", 0.8086, 0.0578, 0.045], ["O", 0.7188, 0.1862, 0.3188], ["O", 0.2992, 0.7647, 0.4855], ["Ge", 0.0747, 0.3413, 0.6311], ["O", 0.4323, 0.0726, 0.7898], ["O", 0.0768, 0.2224, 0.7259], ["O", 0.5315, 0.2495, 0.9278], ["O", 0.4181, 0.8765, 0.346], ["O", 0.7572, 0.7071, 0.8696], ["O", 0.3123, 0.0609, 0.3696], ["O", 0.9548, 0.7193, 0.994], ["O", 0.9587, 0.3483, 0.8755], ["O", 0.9887, 0.0818, 0.1033], ["O", 0.6072, 0.1674, 0.1192], ["O", 0.3831, 0.29, 0.3333], ["Ge", 0.3925, 0.628, 0.164], ["Ge", 0.5555, 0.0097, 0.7891], ["Ge", 0.501, 0.5538, 0.5932], ["O", 0.0392, 0.9371, 0.9689], ["O", 0.9452, 0.4994, 0.4303], ["O", 0.6915, 0.6368, 0.2936], ["O", 0.2008, 0.0437, 0.1065], ["O", 0.9526, 0.7781, 0.768], ["O", 0.6282, 0.0245, 0.911], ["Ge", 0.4217, 0.2098, 0.8323], ["Ge", 0.3709, 0.3802, 0.2144], ["Ge", 0.2961, 0.9112, 0.4112], ["Sm", 0.7702, 0.4046, 0.6303], ["O", 0.2456, 0.4064, 0.157], ["O", 0.4705, 0.679, 0.863], ["O", 0.1218, 0.2132, 0.9592], ["O", 0.5587, 0.9506, 0.1842], ["O", 0.963, 0.4183, 0.6636], ["O", 0.2389, 0.9484, 0.5421], ["O", 0.8261, 0.2901, 0.0699], ["O", 0.3869, 0.4766, 0.6171], ["O", 0.3649, 0.9114, 0.0985], ["O", 0.36, 0.5796, 0.0332], ["Ge", 0.5435, 0.1992, 0.6094], ["Ge", 0.8755, 0.7785, 0.8855], ["Ge", 0.2481, 0.8118, 0.606], ["Ge", 0.0709, 0.7965, 0.0057], ["O", 0.697, 0.3197, 0.7967], ["O", 0.5002, 0.6926, 0.6281], ["O", 0.9227, 0.6628, 0.2549], ["O", 0.5285, 0.559, 0.4529], ["O", 0.8287, 0.5319, 0.7554], ["O", 0.2, 0.8876, 0.3056], ["Ge", 0.0766, 0.7153, 0.7807], ["Ge", 0.7026, 0.2903, 0.4066], ["O", 0.4103, 0.1304, 0.1779], ["O", 0.8087, 0.4944, 0.1686], ["Ge", 0.6517, 0.5398, 0.3987], ["O", 0.6128, 0.0862, 0.675], ["Ge", 0.4802, 0.2156, 0.07], ["Ge", 0.0144, 0.5794, 0.3293], ["O", 0.4473, 0.349, 0.1027], ["O", 0.6416, 0.2784, 0.539], ["O", 0.1858, 0.4211, 0.6448], ["O", 0.3119, 0.2889, 0.7903]]}, "run_times": ["r²SCAN and HSE06 on the channel's crystal in our DFT code (4 atoms): 11 s on 16 vCPUs (Intel Xeon).", "melt, quench and vibrations of the glass with PET-MAD, 6 runs (112 atoms): 1,906 to 2,384 s each on 4 vCPUs (AMD EPYC).", "r²SCAN relaxation of the glass in our DFT code, 6 runs (112 atoms): 360 to 1,316 s each on 16 vCPUs (Intel Xeon).", "levels of the glass in our DFT code, once with HSE06 and twice with dielectric-dependent PBE0, 6 runs (112 atoms): 482 to 1,051 s each on 16 vCPUs (AMD EPYC, Intel Xeon).", "melt and quench of the insulator on the channel with PET-MAD, 10 runs (295 atoms): 1,240 to 2,036 s each on 16 vCPUs (AMD EPYC).", "r²SCAN relaxation of the stack in our DFT code, 10 runs (385 atoms): 496 to 1,455 s each on 16 vCPUs (Intel Xeon)."]}